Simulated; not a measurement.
{"formula": "CrIrSe4", "space_group": "P2_1/c", "property": "Mössbauer parameters", "of": {"nucleus": "193Ir"}, "method": {"name": "r²SCAN", "program": "dft", "known_error": "These runs use the DFT code's usual PAW data, as the ground state did."}, "notes": ["The hyperfine field rests on the calculated magnetic order, leaves out its orbital and dipolar parts, which can be as large, and isn't given as a value. It has hardly been tested at this nucleus, and may be several times off.", "Spin–orbit coupling is left out, which can move the gradients at and beside Ir. In our tests it moved some heavy elements' by next to nothing, and Bi's in Bi₂Se₃ by over half.", "The gradients are those of the magnetic state, whose order, uneven filling of the orbitals or slight distortion can give a site a gradient or an asymmetry that the structure's symmetry forbids.", "The remaining notes are on the crystal's structure and ground state.", "Without a U, r²SCAN can turn an insulating sulfide or selenide with moments into a metal, as r²SCAN did GaV₄S₈ in our tests, though most such metals had no gap in HSE06 either.", "r²SCAN can give a metal moments that are too large, or that the real one lacks, and can choose the wrong order."], "caution": "The crystal's structure or ground state is in some doubt; see the notes after the results.", "values": {"sites": {"Ir": {"isomer_shift_mm_per_s": -1.01, "quadrupole_splitting_mm_per_s": -0.83, "Vzz_1e21_V_per_m2": -5.15, "asymmetry": 0.53, "Vzz_axis": "at 71° to its shortest bond (to Se)", "contact_hyperfine_field_T": null}}}, "structure": {"cell": {"a": 6.065, "b": 6.032, "c": 6.045, "beta": 90.63}, "sites": [["Cr", "2a", 0, 0, 0], ["Ir", "2d", 0.5, 0, 0.5], ["Se", "4e", 0.1301, 0.1327, 0.3688], ["Se", "4e", 0.3668, 0.6307, 0.3668]], "relaxed_in": "r²SCAN", "starting_structure": "a calculated one from the Alexandria database"}, "ground_state": {"method": "r²SCAN", "program": "dft", "energy_above_hull_meV_per_atom": 124, "magnetic_order": "ferromagnetic", "kind_of_order_is_decided_in_this_method": false}, "notes_on_the_results": {"notes": ["The parameters are for atoms at rest. Velocities are for the γ ray of 73 keV. The splitting has the sign of eQVzz, for the ground level's tabulated quadrupole moment Q of +751 mb (Stone, IAEA, INDC(NDS)-0833, 2021).", "At Ir the calculation gives a contact hyperfine field of +15.9 T, counted as positive along the crystal's net spin moment.", "By Löwdin's projections in the DFT code, Ir's d orbitals hold 7.93 electrons, and dxy + dx²−y² − (dxz + dyz)/2 − dz² is −0.12, with z along the axis of Vzz. These counts move charge from anions to cations, so they compare only between sites with like neighbours, and to about 0.03 electron. A positive imbalance makes Vzz more positive, but uneven p orbitals, which aren't counted, often outweigh it.", "The isomer shift is against Ir metal, from the density at the nucleus by a straight line that is fitted to the measured shifts of 7 sites. So few sites make the known error itself unsure, and five of them are complex ions, which we calculated in salts of our own choice.", "The remaining notes are on the crystal's structure and ground state.", "The magnetic order is undecided, since the lowest states are too close to rank with confidence."]}, "run_times": {"this_property": ["r²SCAN single point with electric field gradients (12 atoms, 896 k-points, spin-polarised): 2.2 min on 16 vCPUs (Intel Xeon).", "r²SCAN single point with electric field gradients on a coarser k-mesh as a check (12 atoms, 392 k-points, spin-polarised): 69 s on 16 vCPUs (Intel Xeon).", "r²SCAN single point (12 atoms, 392 k-points, spin-polarised): 34 s on 16 vCPUs (AMD EPYC).", "Together these used 62 vCPU-minutes."]}}